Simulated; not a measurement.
{"formula": "Mn", "space_group": "Im-3m", "property": "orbital make-up of the electronic states", "method": {"name": "r²SCAN, with Löwdin's projections of the states", "program": "our DFT code", "known_error": "In our tests on 61 crystals, our DFT code and VASP agreed within 0.05 eV on a centre and 1 point on a share nine times in ten, but another choice of orbitals often changes a share by 10 to 60% of itself, and typically moves a centre by 0.1 eV, or by 0.3 for an early metal's d and 0.7 for a metal's p."}, "notes": ["Our DFT code projects the states on free atoms' orbitals, made orthogonal by Löwdin's method, and our own script averages over energy, so counts and shares are approximate.", "A shell's centre is the mean energy of the middle 80% of its filled states, over all its element's atoms, and its marks are the means around their 10% and 90% points. Its count includes its share of the bonds, so a formally empty shell has one too.", "Energies are from the Fermi level, and states are counted down to −12 eV. A shell may have gaps between its marks, so its centre is a mean and needn't be a level. Weight in a distant band can pull a mark far out, and the centre too.", "Densities of states are of both spins, and are converged to about 5%, except beside narrow peaks and in dips. Those at the Fermi level are averaged over about 0.1 eV, so beside a steep edge they take in its tail.", "The rest of the states lies in shells that aren't named, such as most elements' outer s, or in no orbital, as between the atoms. Most metals' empty p shells aren't projected on, so their neighbours' counts and shares take in part of that weight.", "The remaining notes are on the crystal's structure and ground state.", "r²SCAN can give a metal moments that are too large, or that the real one lacks, and can choose the wrong order.", "r²SCAN's large moments on Mn made several metals' volumes over 5% too large in our tests."], "values": {"filled_shells": {"Mn 3d": {"electrons_per_atom": 5.6, "centre_eV": -3.59, "lower_mark_eV": -4.7, "upper_mark_eV": -1.6}}, "states_at_the_fermi_level_per_eV_per_atom": 0.71, "mean_states_per_eV_per_atom_in_ranges_from_the_fermi_level": {"−1.5 to 0 eV": 0.63, "−0.3 to 0 eV": 0.68, "0 to 0.3 eV": 0.75, "0 to 1.5 eV": 1.44}, "shares_at_the_fermi_level_percent": {"Mn 3d": 73, "the rest": 27}, "states_at_the_fermi_level_per_eV_per_atom_of_its_element": {"Mn 3d": 0.51}}, "structure": {"cell": {"a": 3.102}, "sites": [["Mn", "2a", 0, 0, 0]], "relaxed_in": "r²SCAN", "starting_structure": "a calculated one from the Open Quantum Materials Database"}, "ground_state": {"method": "r²SCAN", "program": "our DFT code", "energy_above_hull_meV_per_atom": 0, "magnetic_order": "antiferromagnetic"}, "notes_on_the_results": {"notes": ["Within 1.5 eV of the Fermi level the density of states, per eV and atom and averaged over about 0.1 eV, is highest (2.26) at +1.30 eV. Within 1.5 eV of the Fermi level it is lowest (0.57) at the lower end of that range.", "The remaining notes are on the crystal's structure and ground state.", "The crystal's relaxation began in space group P6_3/mmc with 4 atoms in the primitive cell, and didn't keep that symmetry, though it ended within 0.03 Å of some that it had lacked."]}, "run_times": {"this_property": ["Our DFT code, r²SCAN single point with density of states (8 atoms, 384 k-points, 2,475-point k-mesh for the density of states, spin-polarised): 42 s on 16 vCPUs (AMD EPYC)."]}}